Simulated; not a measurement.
{"formula": "TaNbMo14", "space_group": "Cmmm", "property": "optical response and colour of a metal", "method": {"name": "r²SCAN", "program": "dft", "known_error": "In our tests on 21 metals, its reflectance near 633 nm missed the measured one by 4 percentage points in the median, but by 19 to 28 in copper, TiN and AuAl₂, and in an earlier test by 38 in VN."}, "notes": ["The spectrum is that of independent particles, without local fields or spin–orbit coupling. The free electrons' damping isn't calculated, but taken as 0.1 eV. The transitions between bands are smeared by 0.1 eV, and their lifetimes, which would smooth peaks and dips, are left out.", "A reflectance is a flat surface's at normal incidence, and the colour is that of its mirror reflection in daylight. They and ε are means over polarisations. The film is free-standing and has that mean ε, and the sunlight is AM1.5G. The sphere is far smaller than the wavelength, and a value for a range is a mean over photon energy.", "The lowest plasmon is taken as the first energy at which ε₁ rises through zero with an ε₂ under 2, or under 5 if that zero is sharp. The strongest peak of energy loss can lie far higher. Over 8 eV ε₁ often grazes zero, so the plasmon can be many eV wide, and another zero could have counted. Its energy hasn't been tested against measurement."], "values": {"unscreened_plasma_energy_of_free_electrons_eV": 7.64, "least_unscreened_plasma_energy_over_polarisations_eV": 7.43, "polarisation_of_plasmon_and_onset": "none, as they are those of the mean ε", "lowest_plasmon_eV": 11.12, "interband_onset_eV": null, "reflectance_percent": {"450 nm": 59, "550 nm": 59, "633 nm": 60, "650 nm": 60}, "permittivity_at_633_nm": {"ε1": -0.05, "ε2": 29}, "interband_ε2": {"0.5 eV": 31, "0.75 eV": 24, "1 eV": 26, "1.25 eV": 30, "1.5 eV": 32, "2 eV": 29, "3 eV": 23, "5 eV": 20}, "plasmonic_quality_−ε1/ε2_at_633_nm": 0.0, "colour_CIELAB": {"L*": 82, "a*": 0, "b*": 0, "C*": 0}, "sunlight_absorbed_by_an_opaque_piece_percent": 34, "daylight_through_a_10_nm_film_percent": 14, "width_of_hyperbolic_range_eV": 0.0, "absorption_of_a_small_sphere_in_water_um2_per_um3": {"400 to 700 nm": 9.4, "700 to 1350 nm": 4.1}, "mean_interband_ε2_from_800_to_2500_nm": 28}, "structure": {"cell": {"a": 6.332, "b": 8.959, "c": 8.965}, "sites": [["Ta", "2a", 0, 0, 0], ["Nb", "2b", 0.5, 0, 0], ["Mo", "2c", 0.5, 0, 0.5], ["Mo", "2d", 0, 0, 0.5], ["Mo", "4e", 0.25, 0.25, 0], ["Mo", "4f", 0.25, 0.25, 0.5], ["Mo", "8n", 0, 0.2494, 0.2517], ["Mo", "8o", 0.2502, 0, 0.2549]], "relaxed_in": "r²SCAN", "starting_structure": "a calculated one from the Alexandria database"}, "ground_state": {"method": "r²SCAN", "program": "dft", "energy_above_hull_meV_per_atom": 1, "magnetic_order": "none"}, "notes_on_the_results": {"notes": ["The free electrons' plasma energy is 7.64 eV (7.8 along a, 7.7 along b and 7.4 along c). The mean ε₁ first rises through zero at 1.96 eV, but with an ε₂ of 29 that is too damped to count as a plasmon. The lowest zero that is sharp, or has little loss, is the plasmon at 11.12 eV.", "Up to 8 eV, the mean ε₂ of the transitions between bands has local peaks of 32 at 1.5 eV and 27 at 4.4 eV. It is already over 1 at 0.3 eV, the lowest energy that is looked at, so no onset is given. A clear window, in which it stays under 1 just above the plasmon, is looked for only where the plasmon lies under 5 eV.", "At 633 nm, by axis, ε is 0.29 + 31i along a, −1.0 + 28i along b and 0.55 + 29i along c.", "The absorption of a small sphere of it in water has no strong, clear peak between 0.5 and 5 eV, but rises to 23 μm² per μm³ by 5 eV. The sphere's plasmon needs ε₁ near −3.5 and a small ε₂.", "From 1.59 eV to 1.80 eV, ε₁ is negative for one polarisation and positive for another, and that is the widest of several such stretches. But to count as hyperbolic it has to be larger in size than ε₂ in both, and no such range is 0.05 eV wide. Within that stretch it comes nearest at 1.68 eV, where ε is 0.38 + 34i along a, −3.7 + 32i along b and −2.5 + 31i along c."]}, "run_times": {"this_property": ["r²SCAN single point with independent-particle optics (16 atoms, 256 k-points, 275 bands, k·p interpolation between the k-points): 1.9 min on 16 vCPUs (AMD EPYC)."]}}